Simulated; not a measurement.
{"formula": "MgIn2CrF6", "space_group": "I4/mmm", "property": "relaxed structure and formation energy", "method": {"name": "r²SCAN+U (U = 1 eV on Cr)", "program": "dft", "known_error": "On oxides and halides with a U in our tests, it missed measured formation enthalpies by 0.03 eV per atom and volumes by 1% on average. Its competing phases and elements may have used any of our builds. Put on one zero, their energies agreed within 0.13 meV per atom in nine of ten, but about one magnetic run in fifty ended in another state."}, "notes": ["A learned potential took the relaxation's first steps, and DFT finished it. No distortion of lower symmetry was looked for, except any that an order of spins or orbitals brings, so the crystal may be unstable against one.", "The hull is built from a list of measured and predicted phases of these elements, in the same method. Most of those were relaxed by a learned potential and then loosely by DFT, which in a few left the potential's cell as it was.", "The energies of the metals with a U, and of O₂, F₂ and Cl₂, each have a shift that is fitted to measured formation enthalpies.", "In our tests on fluorides of Cr and Co, the method favoured the metal's higher valence by about 0.2 eV per metal atom, which bears on the energy above the hull.", "A label such as F1 counts that element's sites, in the structure's order.", "The formation energy is relative to hcp Mg, tetragonal In, Cr's fitted energy and F₂'s fitted energy.", "Our list of phases has no other structure of this formula, so none was compared.", "In our tests on five chlorides and bromides, the gap in r²SCAN with a U was up to 1.5 eV too narrow. We have tested no fluoride, whose gap may be several eV too narrow.", "r²SCAN+U can choose the wrong magnetic order, or give one to a crystal that really has none."], "caution": "Some of these results are doubtful; see the notes after them.", "structure": {"cell": {"a": 5.961, "c": 8.019}, "sites": [["Mg", "2a", 0, 0, 0], ["In", "4d", 0, 0.5, 0.25], ["Cr", "2b", 0, 0, 0.5], ["F", "4e", 0, 0, 0.2528], ["F", "8h", 0.2378, 0.2378, 0]], "relaxed_in": "r²SCAN+U (U = 1 eV on Cr)", "before_relaxation": {"source": "a calculated one from the Alexandria database", "space_group": "I4/mmm", "cell": {"a": 6.044, "c": 8.17}, "sites": [["Mg", "2a", 0, 0, 0], ["In", "4d", 0, 0.5, 0.25], ["Cr", "2b", 0, 0, 0.5], ["F", "4e", 0, 0, 0.2518], ["F", "8h", 0.238, 0.238, 0]]}}, "values": {"formation_energy_eV_per_atom": -2.625, "energy_above_hull_meV_per_atom": 124, "band_gap_eV": 1.03, "gap_is_direct": true, "least_direct_gap_eV": 1.03, "density_g_per_cm3": 4.89, "volume_Å3_per_atom": 14.25, "magnetic_order": "ferromagnetic", "kind_of_order_is_decided_in_this_method": false, "net_moment_μB_per_formula_unit": 4.0, "dimensions_of_bonding": 3, "is_polar": false, "nearest_neighbours_Å": {"Cr–F": 1.98, "Mg–F": 2.0, "In–F": 2.91}, "neighbours": {"Mg": "6 F (4 at 2.00 and 2 at 2.03 Å) [MgF₆ octahedron]", "In": "12 F (8 at 2.91 and 4 at 2.98 Å) [InF₁₂ cuboctahedron]", "Cr": "6 F (2 at 1.98 and 4 at 2.21 Å) [CrF₆ octahedron, uneven bonds]", "F1": "1 Cr at 1.98 Å, 1 Mg at 2.03 Å and 4 In at 2.98 Å", "F2": "1 Mg at 2.00 Å, 1 Cr at 2.21 Å and 4 In at 2.91 Å"}, "shortest_distances_of_other_pairs_Å": {"Mg–In": 3.59, "In–Cr": 3.59}, "lowest_mixture_of_other_formulas": [{"formula": "CrF3", "space_group": "R-3c", "share_of_atoms": 0.4, "formation_energy_eV_per_atom": -3.044, "structure_is_from": "the Materials Project"}, {"formula": "MgF2", "space_group": "P4_2/mnm", "share_of_atoms": 0.3, "formation_energy_eV_per_atom": -3.849, "structure_is_from": "the Materials Project"}, {"formula": "InF2", "space_group": "C2/c", "share_of_atoms": 0.15, "formation_energy_eV_per_atom": -2.512, "structure_is_from": "Alexandria"}, {"formula": "In", "share_of_atoms": 0.15}], "energy_above_that_mixture_meV_per_atom": 124}, "notes_on_the_results": {"notes": ["Another state ties with parallel spins, which are shown by convention.", "The lowest orders that were compared lie within 1 meV per magnetic atom of each other, so in this method the crystal would order only below about 10 K, if at all, unless other pairs of spins couple more strongly.", "Through its 6 F, Mg shares faces with 8 In, and corners with 6 Cr. Through its 12 F, In shares faces with 4 Mg, 6 In and 4 Cr, and corners with 12 In. Through its 6 F, Cr shares faces with 8 In, and corners with 6 Mg.", "The magnetic order is undecided, since the lowest states are too close to rank with confidence.", "The gap depends on the order: in r²SCAN+U and on the same k-points, another state, with opposed spins and no net moment, has a gap that is 0.26 eV wider.", "Occupations of the d shells' natural orbitals, out of 1 for each spin, with U = 1 eV on Cr: Cr, majority 0.99 × 3, 0.98, 0.15 and minority 0.11, 0.07, 0.04 × 2, 0.03.", "The electrons with a U may settle in several states, and this is the lowest that a search found in this cell.", "The band gap is direct, at the zone-boundary point k = (0, 0, 1). Both edges of the gap belong to the majority spin. Here k is in the reciprocal axes of the conventional cell."]}, "run_times": {"relaxation_and_ground_state": ["The learned potential PET-OMat, first guess at the structure, which DFT may not use (10 atoms): 8 s on 4 vCPUs (Intel Xeon).", "r²SCAN+U single point, 9 runs (spin-polarised): from 6 s (10 atoms, 75 k-points, light settings) to 18 s (20 atoms, 32 k-points, light settings) on 4 vCPUs (AMD EPYC), summing to 90 s.", "r²SCAN+U search for the lowest filling of the orbitals, 2 runs (10 atoms, 16 k-points, spin-polarised, light settings): 5 to 6 s each on 4 vCPUs (AMD EPYC).", "r²SCAN+U relaxation (10 atoms, 75 k-points, spin-polarised, 9 steps): 19 s on 4 vCPUs (AMD EPYC).", "r²SCAN+U relaxation, 3 runs (spin-polarised, 2 steps): from 10 s (10 atoms, 384 k-points) to 16 s (20 atoms, 192 k-points) on 16 vCPUs (AMD EPYC), summing to 37 s.", "r²SCAN+U single point with band energies (10 atoms, 384 k-points, bands at 59 k-points, spin-polarised): 12 s on 16 vCPUs (AMD EPYC).", "r²SCAN+U single point with band energies, 2 runs (10 atoms, 384 k-points, spin-polarised): 15 s (bands at 18 k-points) and 17 s (bands at 15 k-points) on 4 vCPUs (AMD EPYC).", "Together these used 24 vCPU-minutes."]}}